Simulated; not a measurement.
{"formula": "AgBi2NbO6", "space_group": "P2_1/c", "property": "relaxed structure and formation energy", "method": {"name": "r²SCAN", "program": "dft", "known_error": "On oxides and halides in our tests, it missed measured formation enthalpies by 0.07 eV per atom and volumes by 1% on average. Its competing phases and elements may have used any of our builds. Put on one zero, their energies agreed within 0.13 meV per atom in nine of ten, but about one magnetic run in fifty ended in another state."}, "notes": ["The values with spin–orbit coupling rest on a further run, with no atom moved. All the others leave it out. In our tests on four compounds of Pb, formation energies lay 0.12 eV per atom below measured enthalpies on average without the coupling, and 0.03 below with it.", "The hull is built from a list of measured and predicted phases of these elements, in the same method. Most of those were relaxed by a learned potential and then loosely by DFT, which in a few left the potential's cell as it was.", "In our tests the cohesive energies of 22 transition metals missed by 0.4 eV per atom on average, and a compound carries its elements' errors in proportion.", "Without spin–orbit coupling, which lowers free atoms of Tl, Pb, Bi and Po, the cohesive energy is too high.", "A label such as O1 counts that element's sites, in the structure's order.", "The formation energy is relative to fcc Ag, rhombohedral Bi, bcc Nb and O₂ molecules.", "Our list of phases has no other structure of this formula, so none was compared.", "r²SCAN puts Cu's and Ag's filled d levels too high, so such a compound's gap is typically 0.8 to 1.5 eV too narrow, and can close.", "With spin–orbit coupling a gap in r²SCAN is usually too narrow, so it needn't be nearer the real one than the gap without."], "caution": "Some of these results are doubtful; see the notes after them.", "values": {"formation_energy_eV_per_atom": -1.682, "energy_above_hull_meV_per_atom": 51, "cohesive_energy_eV_per_atom": 4.77, "band_gap_eV": 2.22, "gap_is_direct": false, "least_direct_gap_eV": 2.74, "density_g_per_cm3": 8.06, "volume_Å3_per_atom": 14.72, "magnetic_order": "none", "formation_energy_with_spin_orbit_eV_per_atom": -1.59, "band_gap_with_spin_orbit_eV": 2.07, "least_direct_gap_with_spin_orbit_eV": 2.46, "dimensions_of_bonding": 3, "is_polar": false, "nearest_neighbours_Å": {"Nb–O": 1.95, "Bi–O": 2.08, "Ag–O": 2.2}, "neighbours": {"Ag": "6 O (2 at 2.20, 2 at 2.73 and 2 at 3.05 Å, the nearest two 180° apart) and 2 Bi at 3.20 Å", "Bi": "6 O (4 at 2.08 to 2.45 and 2 at 2.79 to 2.84 Å) and 1 Ag at 3.20 Å [1 more O at 3.27 Å]", "Nb": "6 O (2 at 1.95, 2 at 2.01 and 2 at 2.03 Å) [NbO₆ octahedron]", "O1": "1 Nb at 2.01 Å, 1 Ag at 2.20 Å and 2 Bi at 2.30 and 2.79 Å", "O2": "1 Nb at 1.95 Å and 2 Bi at 2.08 and 2.84 Å", "O3": "1 Nb at 2.03 Å, 2 Bi at 2.17 and 2.45 Å and 1 Ag at 2.73 Å"}, "shortest_distances_of_other_pairs_Å": {"Bi–Nb": 3.59, "Bi–Bi": 3.83, "Ag–Nb": 3.89}, "lowest_mixture_of_other_formulas": [{"formula": "Bi4Nb2O11", "space_group": "P-1", "share_of_atoms": 0.68, "formation_energy_eV_per_atom": -2.01, "structure_is_by_analogy": true}, {"formula": "Ag5BiO4", "space_group": "P2_1/c", "share_of_atoms": 0.2, "formation_energy_eV_per_atom": -0.448, "structure_is_from": "the Materials Project"}, {"formula": "BiNbO4", "space_group": "Pnna", "share_of_atoms": 0.12, "formation_energy_eV_per_atom": -2.304, "structure_is_from": "the Materials Project"}], "energy_above_that_mixture_meV_per_atom": 51}, "structure": {"cell": {"a": 5.741, "b": 5.247, "c": 11.189, "beta": 119.11}, "sites": [["Ag", "2a", 0, 0, 0], ["Bi", "4e", 0.2074, 0.047, 0.7185], ["Nb", "2d", 0.5, 0, 0.5], ["O", "4e", 0.1566, 0.1959, 0.4229], ["O", "4e", 0.3021, 0.7653, 0.8663], ["O", "4e", 0.4175, 0.6733, 0.1371]], "relaxed_in": "r²SCAN", "before_relaxation": {"source": "a calculated one from the Alexandria database", "space_group": "P2_1/c", "cell": {"a": 5.718, "b": 5.761, "c": 10.945, "beta": 120.31}, "sites": [["Ag", "2a", 0, 0, 0], ["Bi", "4e", 0.2067, 0.0038, 0.7099], ["Nb", "2d", 0.5, 0, 0.5], ["O", "4e", 0.1794, 0.18, 0.4818], ["O", "4e", 0.2238, 0.7157, 0.8518], ["O", "4e", 0.4873, 0.689, 0.1551]]}}, "notes_on_the_results": {"notes": ["DFT reaches this structure both by itself and after a learned potential has taken the relaxation's first steps. No distortion of lower symmetry was looked for, except any that an order of spins or orbitals brings, so the crystal may be unstable against one.", "The crystal's relaxation moved far from the starting structure.", "Through its 6 O, Ag shares edges with 4 Bi and 2 Nb, and corners with 4 Bi and 2 Nb. Through its 6 O, Bi shares edges with 2 Ag, 2 Bi and 2 Nb, and corners with 2 Ag, 2 Bi (Bi–O–Bi 122°) and 2 Nb. Through its 6 O, Nb shares edges with 2 Ag and 4 Bi, and corners with 2 Ag and 4 Bi.", "No moments survive from a start with parallel spins.", "The band gap is indirect, from the zone-boundary point k = (0, 0.5, 0.5) to Γ. The least direct gap lies at a point near k = (0.1, 0, 0.03). Here k is in the reciprocal axes of the conventional cell."]}, "run_times": {"relaxation_and_ground_state": ["The learned potential PET-MAD, first guess at the structure, which DFT may not use (20 atoms): 19 s on 4 vCPUs (AMD EPYC).", "r²SCAN single point, 3 runs (20 atoms): from 8 s (24 k-points) to 24 s (36 k-points, spin-polarised) on 4 vCPUs (AMD EPYC), summing to 49 s.", "r²SCAN single point (20 atoms, 128 k-points): 12 s on 16 vCPUs (AMD EPYC).", "r²SCAN relaxation, 3 runs (20 atoms): from 5 s (24 k-points, 2 steps) to 13 s (36 k-points, 7 steps) on 16 vCPUs (AMD EPYC), summing to 28 s.", "r²SCAN single point with band energies (20 atoms, 36 k-points, bands at 91 k-points): 11 s on 16 vCPUs (AMD EPYC).", "r²SCAN single point with band energies, 2 runs (20 atoms, 36 k-points): 13 s (bands at 21 k-points) and 13 s (bands at 22 k-points) on 4 vCPUs (AMD EPYC).", "r²SCAN+SOC single point with band energies, 2 runs (20 atoms, 24 k-points): 14 s (bands at 13 k-points) and 17 s (with a search for the band edges over many further k-points) on 16 vCPUs (AMD EPYC).", "Together these used 28 vCPU-minutes."]}}